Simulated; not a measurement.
{"step": "Ir(cod)* → Ir* + cod*", "abbreviations": {"cod": "1,5-cyclooctadiene, C8H12"}, "face": "IrAl(110)", "about": "Part of a network of reactions for the thermal atomic layer deposition of IrAl on itself. The slab was cut from the crystal at rev-vdW-DF2's lattice (a = 3.006 Å), and is 6.5 Å thick, with its lowest 50% of atoms held and Al and Ir outermost. In rev-vdW-DF2 it had the lowest surface energy, by only 1 to 3%, of 8 endings of 5 low-index faces that aren't polar, each in its smallest cell, at chemical potentials midway between those of the film's equilibria with its two neighbouring solids. In rev-vdW-DF2's tests of this slab with Cl, CO and an adatom, a finer k-mesh than the energies' moved an energy of adsorption by up to 0.04 eV (2.2%), a wider cell (where the site was the same) by 0.02 eV (1.0%), and more held layers by 0.08 eV (4.1%), where the percentages are of those energies' mean size.", "method": "Plane-wave PAW DFT in our DFT code. rev-vdW-DF2 made the structures and vibrations, from starts that learned potentials proposed, and r²SCAN+rVV10, optB88-vdW and RPBE are single points on those structures. optB88-vdW is close kin to rev-vdW-DF2, so their agreement shows little, and RPBE has no dispersion, so it binds large fragments too weakly. A star marks what is adsorbed. Each fragment is alone in its cell on a clean face, where a film that grows is crowded and rough. Energies are electronic, with no zero-point energy unless they say so. The slab is Al32Ir32, with its lowest 32 atoms held, in a cell of 1.02 nm² by 25 Å, with a dipole correction. Its k-mesh is 2×2 shifted for structures and 3×3 for energies, which are extrapolated from a Gaussian smearing of 0.2 eV. Each energy had a search for lower electronic states. rev-vdW-DF2's also tested for a magnet, and the other methods have spin only where it found one. Wavenumbers are with the slab held still, so by the reduced mass the stretch of a bond to one of its atoms is too low, by up to about half where that atom is much the lighter. Reactants and products are each at their lowest found, and apart, from runs that aren't among those timed here. Atoms count as bonded within 1.22 times the sum of their covalent radii plus 0.1 Å, and hollows of different stacking aren't told apart.", "search": "The learned potential PET-MAD began 32 scans, and refined the lowest, which it also tried at 24 other places. Another learned potential climbed from 32 copies of the lowest tops. DFT tried 3 of the lowest paths, and a lower one may exist. Moves between sites and conformers are taken to be faster than the step. One calculator jumped between all these structures, which is the likely cause of any warning on its trajectory's energy.", "known_errors": ["Against 15 barriers of small molecules on Ru, Rh, Ir and NiAl, derived from measurements (three are those of functionals that match molecular beams, one of them RPBE), the mean absolute error was 0.41 eV (46% of the mean size) in rev-vdW-DF2, 0.50 (55%) in r²SCAN+rVV10, 0.35 (39%) in optB88-vdW and 0.16 (18%) in RPBE. On average rev-vdW-DF2 put the 7 from the gas 0.56 eV (77%) too low, the 5 splittings on the surface 0.29 eV (31%) too low and the 3 recombinations 0.28 eV (22%) too high. In rev-vdW-DF2, 29 differences between them of over 0.2 eV (0.87 on average) were 58% off, and 86% had the right sign. So rev-vdW-DF2 missed our pass mark (0.2 eV and 25%, with differences under 50% off and 85% right in sign). RPBE met it. Trends between faces are barely tested. No measured case had a halogen, a precursor or a large ligand, or was on Mo or a silicide.", "In all 26 whole reactions that were checked against tabulated enthalpies (of metal halides, carbonyls and RuO₄), all four methods put the way from the gaseous precursor to the film too far uphill, by a mean 1.6 to 1.9 eV a molecule (47% to 57% of the mean size). Their spread doesn't show this error, and how it's shared among the steps is unknown.", "A random 162 steps were searched again on PET-MAD alone, about three times as hard and from another seed. In rev-vdW-DF2 its top was over 0.1 eV lower (about 14% of a typical barrier) in 24, and that much higher in 11. Only 10 of the lower ones were converged saddles that lead to the products, and those were at most 0.5 eV lower.", "As a test of the program alone, VASP made r²SCAN+rVV10 single points on the same structures for 1099 steps of smaller fragments without spin. Its barriers differed from our DFT code's by a mean 0.004 eV (0.6% of their mean size), and by at most 0.03."], "outcome": "The top is a saddle that was converged on DFT's forces, with a negative curvature along its mode. DFT relaxations from its two sides gave the structures before and after it. Those could stop at 0.05 eV/Å, so either may be a shelf and no true minimum. It's the highest point of a path of several stages, not all of which DFT followed.", "top_above_the_reactants_eV": {"r²SCAN+rVV10": 2.6, "RPBE": 2.74}, "reaction_energy_eV": {"rev-vdW-DF2": 1.29, "r²SCAN+rVV10": 1.27, "optB88-vdW": 1.39, "RPBE": 1.78, "range": "0.51 eV, 36% of their mean size (0.12 eV without RPBE)", "signs": "agree"}, "rates": {"about": "By transition-state theory, at kT/h over the highest in free energy of the top and the two sides, with no tunnelling, diffusion or count of equivalent paths. Where two fragments meet, a constant is per site, and is to be multiplied by both coverages. The adsorbate's atoms vibrate harmonically on a rigid slab, with imaginary modes and those under 50 cm⁻¹ raised to that, which understates the entropy of what is loosely bound.", "°C": [200, 300, 400], "forward": {"rev-vdW-DF2_zero_point_change_to_the_top_eV": -0.09, "rev-vdW-DF2_prefactor_over_the_top_at_300_°C_per_s": "3.6e+12", "log10_rate_constant_per_s": {"rev-vdW-DF2": [-13.4, -8.9, -5.7], "r²SCAN+rVV10": [-14.2, -9.5, -6.2], "optB88-vdW": [-13.5, -8.9, -5.7], "RPBE": [-15.8, -10.8, -7.3], "range": [2.4, 1.9, 1.6], "range_without_RPBE": [0.8, 0.6, 0.5]}}, "backward": {"rev-vdW-DF2_zero_point_change_to_the_top_eV": -0.08, "rev-vdW-DF2_prefactor_over_the_top_at_300_°C_per_s": "2.1e+13", "log10_rate_constant_per_s": {"rev-vdW-DF2": [0.9, 3.1, 4.7], "r²SCAN+rVV10": [-0.1, 2.3, 4.0], "optB88-vdW": [2.0, 4.0, 5.4], "RPBE": [3.8, 5.5, 6.7], "range": [3.9, 3.2, 2.7], "range_without_RPBE": [2.1, 1.7, 1.4]}}}, "in_rev-vdW-DF2": {"apart": {"Ir(cod)*": "Ir to 2 Al and 2 Ir", "Ir*": "Ir to 2 Al and 2 Ir", "cod*": "C to 1 Ir (×4)"}, "along_the_path": {"before": {"eV_against_the_top_on_the_structures_mesh": -1.12, "parting_Ir1–C12_Å": 2.15, "bonded": "Ir to 2 Al and 2 Ir; C to 1 Ir (×2)"}, "top": {"eV_against_the_top_on_the_structures_mesh": 0.0, "parting_Ir1–C12_Å": 2.94, "bonded": "Ir to 2 Al and 2 Ir; C to 1 Ir (×2)"}, "after": {"eV_against_the_top_on_the_structures_mesh": -0.19, "parting_Ir1–C12_Å": 4.23, "bonded": "Ir to 2 Al and 2 Ir; C to 1 Ir (×2)"}}, "at_the_top": {"bonds_to_the_slab_Å": {"Ir1–Al(s)": [2.37, 2.39], "Ir1–Ir(s)": [2.54, 2.88], "C2–Ir(s)": [2.24], "C4–Ir(s)": [2.26]}, "own_bonds_Å": {"C2–C4": 1.43, "C4–C6": 1.52, "C6–C9": 1.52, "C9–H11": 1.15, "C9–C12": 1.5, "C12–C14": 1.35, "C14–C16": 1.5, "C2–C19": 1.51, "C16–C19": 1.55}, "bader_charge_e": -1.22, "bader_charges_e": {"Ir1": -1.03, "C2": -0.13, "C4": -0.13, "C6": 0.05, "C9": -0.01, "C12": -0.07, "C14": -0.03, "C16": 0.04, "C19": 0.04}, "work_function_eV": {"clean": 5.22, "with_it": 4.05}, "d_band_centre_of_the_bonded_atoms_when_clean_eV": -1.69, "largest_move_of_a_slab_atom_Å": 0.39, "wavenumbers_cm-1": "63i 47 66 83 92 106 140 167 172 205 221 267 301 344 368 460 539 588 650 688 718 793 820 844 919 941 954 972 988 998 1037 1084 1136 1142 1170 1182 1228 1244 1252 1277 1287 1311 1332 1343 1381 1395 1402 1415 1426 1439 1628 2375 2796 2805 2813 2884 2912 2922 2930 2943 2989 3033 3059", "structure_Å": "Ir1 0.00 0.00 1.57; C2 -3.19 1.23 2.08; H3 -4.28 1.46 2.02; C4 -2.42 2.44 2.12; H5 -3.10 3.32 2.01; C6 -1.34 2.88 3.09; H7 -1.86 3.18 4.02; H8 -0.92 3.81 2.67; C9 -0.15 2.00 3.46; H10 0.62 2.66 3.90; H11 0.38 1.72 2.49; C12 -0.27 0.82 4.38; H13 0.70 0.49 4.76; C14 -1.35 0.18 4.86; H15 -1.15 -0.62 5.58; C16 -2.79 0.32 4.44; H17 -3.18 1.33 4.65; H18 -3.40 -0.37 5.03; C19 -2.97 0.00 2.93; H20 -3.83 -0.68 2.76; H21 -2.08 -0.56 2.59; Al(s) -1.29 -1.22 -0.03; Al(s) 0.65 1.55 -0.09; Ir(s) -2.07 1.41 0.15; Ir(s) 1.44 -1.10 -0.21"}}, "run_times": ["a search for a fragment's poses with the learned potential PET-MAD (85 atoms): 445 s on 16 vCPUs (AMD EPYC).", "a search for a step's saddles with the learned potential PET-MAD (85 atoms): 1,699 s on 16 vCPUs (Intel Xeon).", "rev-vdW-DF2 search for a saddle and its ends in our DFT code, with the learned potential PET-MAD choosing the steps, 2 runs (85 atoms): 824 to 4,142 s each on 16 vCPUs (Intel Xeon).", "rev-vdW-DF2 relaxation of a slab in our DFT code (64 atoms): 18 s on 16 vCPUs (AMD EPYC).", "rev-vdW-DF2 single point on a slab in our DFT code, with a search for lower electronic states, 3 runs (64 to 85 atoms): 13 to 326 s each on 16 vCPUs (AMD EPYC, Intel Xeon).", "r²SCAN+rVV10 single point on a slab in our DFT code, with a search for lower electronic states, 2 runs (64 to 85 atoms): 79 to 350 s each on 16 vCPUs (AMD EPYC, Intel Xeon).", "optB88-vdW single point on a slab in our DFT code, with a search for lower electronic states, 2 runs (64 to 85 atoms): 30 to 34 s each on 16 vCPUs (AMD EPYC).", "RPBE single point on a slab in our DFT code, with a search for lower electronic states, 2 runs (64 to 85 atoms): 19 to 35 s each on 16 vCPUs (AMD EPYC).", "searches for saddles and their ends with a learned potential, and not DFT (85 atoms): 41 s on one shared H100.", "rev-vdW-DF2 force constants of an adsorbate by finite differences in our DFT code, 4 runs (85 atoms): 382 to 762 s each on 16 vCPUs (AMD EPYC, Intel Xeon)."]}